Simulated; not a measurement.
{"formula": "TiSi", "space_group": "Pnma", "property": "relaxed structure and ground state", "method": {"name": "SCAN", "program": "VASP 6.6.1", "in_general": "The crystal is relaxed with density functional theory in VASP, a plane-wave PAW code, using SCAN, a meta-GGA functional, with spin. DFT starts from a learned potential's guess (PET-MAD or PET-OMat) where that lies near the starting structure, and from the starting structure too where the guess goes far. A few collinear magnetic orders are tried wherever a moment survives, and the relaxation keeps the starting symmetry unless such an order lowers it. All this is at 0 K, for perfectly ordered crystals, without zero-point energy, spin–orbit coupling, a Hubbard U or long-range dispersion forces. VASP gives the energies, forces and stresses, and our own optimiser moves the atoms and the cell, with the stress corrected for the finite cutoff."}, "structure": {"cell": {"a": 6.506, "b": 3.614, "c": 4.993}, "sites": [["Ti", "4c", 0.1745, 0.25, 0.1273], ["Si", "4c", 0.0449, 0.25, 0.6446]], "relaxed_in": "SCAN", "starting_structure": "a calculated one from the Materials Project", "before_relaxation": {"space_group": "Pnma", "cell": {"a": 6.512, "b": 3.632, "c": 4.993}, "sites": [["Ti", "4c", 0.1757, 0.25, 0.1282], ["Si", "4c", 0.0439, 0.25, 0.6446]]}}, "values": {"volume_Å3_per_atom": 14.67, "density_g_per_cm3": 4.3, "formation_energy_eV_per_atom": -0.772, "band_gap_eV": 0.0, "magnetic_order": "none"}, "notes_on_the_results": {"notes": ["Relaxed TiSi: space group Pnma, 8 atoms in the primitive cell, 14.67 Å³ per atom, 4.30 g/cm³", "Neighbours: Ti has 7 Si at 2.55 to 2.77 Å and 8 Ti (2 at 3.17, 4 at 3.23 and 2 at 3.48 Å). Si has 2 Si at 2.39 Å and 7 Ti at 2.55 to 2.77 Å.", "Formation energy: −0.772 eV per atom, from ω-Ti (space group P6/mmm, ferrimagnetic in SCAN, unlike the real metal; SCAN puts this form 27 meV per atom lower than hcp Ti) and Si (space group Fd-3m).", "Magnetism: no moments. No lower state came from starting with parallel spins.", "Band gap (SCAN): none, as the valence and conduction bands overlap, by at least 0.41 eV. The density of states at the Fermi level, averaged over about 0.1 eV, is 0.24 per eV per atom."]}, "run_times": {"this_calculation": ["VASP, SCAN single point, 4 runs (8 atoms): from 63 s (200 k-points, light settings) to 2.5 min (200 k-points, spin-polarised, light settings) on 4 vCPUs (AMD EPYC), summing to 7.8 min.", "The learned potential PET-OMat, finite-difference Hessian to precondition DFT's relaxation (8 atoms): 8 s on 4 vCPUs (Intel Xeon).", "VASP, SCAN relaxation (8 atoms, 168 k-points, 4 steps): 2.8 min on 16 vCPUs (AMD EPYC).", "VASP, SCAN single point with band energies (8 atoms, 360 k-points, bands at 855 k-points): 8.7 min on 16 vCPUs (Intel Xeon).", "Together these used 3.6 vCPU-hours."]}}